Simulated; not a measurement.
{"formula": "BaSr12Ag6", "space_group": "Im-3", "property": "magnetic ground state among collinear orders", "method": {"name": "r²SCAN", "program": "dft", "known_error": "On metals with no moment on V to Ni or in an f shell in our tests, it told rightly whether a magnet has a net moment or is an antiferromagnet in 4 of 7, gave moments to 7 of 18 that have no magnetic order, and made weak magnets' moments several times too large. Its competing phases and elements may have used any of our builds. Put on one zero, their energies agreed within 0.13 meV per atom in nine of ten, but about one magnetic run in fifty ended in another state."}, "notes": ["The moments are spins alone, and a site's is that within a sphere whose radius is about 0.4 of its atom's shortest bond.", "The polarisation is averaged over about 0.1 eV."], "caution": "Some of these results are doubtful; see the notes after them.", "structure": {"cell": {"a": 11.685}, "sites": [["Ba", "2a", 0, 0, 0], ["Sr", "24g", 0, 0.1825, 0.3127], ["Ag", "12e", 0.1187, 0, 0.5]], "relaxed_in": "r²SCAN", "starting_structure": "a calculated one from the Alexandria database"}, "values": {"magnetic_order": "ferrimagnetic", "kind_of_order_is_decided_in_this_method": true, "net_moment_μB_per_formula_unit": 0.05, "magnetisation_T": 0.001, "site_moments_μB": {"Ba": -0.35}, "spin_polarisation_at_fermi_level_percent": 4, "list_of_orders": [{"order": "parallel spins", "energy_meV_per_magnetic_atom": 0}, {"order": "no moments", "energy_meV_per_magnetic_atom": 21}]}, "ground_state": {"method": "r²SCAN", "program": "dft", "energy_above_hull_meV_per_atom": 39}, "notes_on_the_results": {"notes": ["By their coarse meshes of k-points, the list's energies can be several meV off.", "The sites' moments are largely cancelled by an opposed spin that is spread over the other atoms and between them. DFT often gives a metal weak moments that the real one lacks, so this one's may not be real.", "This is the lowest state found from four collinear starts. The list's distances and energies, per Ba, are from rougher runs with fewer k-points, on the structure relaxed from parallel spins. With the two compared states relaxed and with the full k-points, the best other state whose large spins aren't parallel lies 24 meV per Ba higher."]}}